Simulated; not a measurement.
{"formula": "CuMnV4O12", "space_group": "C2", "property": "relaxed structure and formation energy", "method": {"name": "r²SCAN+U (U = 1.7 eV on Mn and 1 eV on V)", "program": "dft", "known_error": "On oxides and halides with a U in our tests, it missed measured formation enthalpies by 0.03 eV per atom and volumes by 1% on average. Its competing phases and elements may have used any of our builds. Put on one zero, their energies agreed within 0.13 meV per atom in nine of ten, but about one magnetic run in fifty ended in another state."}, "notes": ["A learned potential took the relaxation's first steps, and DFT finished it. No distortion of lower symmetry was looked for, except any that an order of spins or orbitals brings, so the crystal may be unstable against one.", "The hull is built from a list of measured and predicted phases of these elements, in the same method. Most of those were relaxed by a learned potential and then loosely by DFT, which in a few left the potential's cell as it was.", "The energies of the metals with a U, and of O₂, F₂ and Cl₂, each have a shift that is fitted to measured formation enthalpies.", "A label such as V1 counts that element's sites, in the structure's order.", "The formation energy is relative to fcc Cu, Mn's fitted energy, V's fitted energy and O₂'s fitted energy.", "Our list of phases has no other structure of this formula, so none was compared.", "r²SCAN binds monovalent Cu in oxides too weakly against divalent Cu and the metal, by about 0.1 eV for each Cu atom in our test against measurement. So it makes Cu₂O unstable against CuO and Cu, though the real one is stable.", "r²SCAN+U can choose the wrong magnetic order, or give one to a crystal that really has none."], "caution": "Some of these results are doubtful; see the notes after them.", "values": {"formation_energy_eV_per_atom": -2.15, "energy_above_hull_meV_per_atom": 14, "band_gap_eV": 0.24, "gap_is_direct": false, "least_direct_gap_eV": 0.37, "density_g_per_cm3": 3.53, "volume_Å3_per_atom": 13.45, "magnetic_order": "ferrimagnetic", "kind_of_order_is_decided_in_this_method": true, "net_moment_μB_per_formula_unit": 4.0, "dimensions_of_bonding": 3, "is_polar": true, "nearest_neighbours_Å": {"V–O": 1.65, "Cu–O": 1.97, "Mn–O": 2.03}, "neighbours": {"Cu": "6 O (2 at 1.97, 2 at 2.02 and 2 at 2.31 Å) [CuO₆ octahedron, uneven bonds, angles 82 to 97°]", "Mn": "6 O (2 at 2.03, 2 at 2.08 and 2 at 2.28 Å) [MnO₆ octahedron, uneven bonds, angles 82 to 97°]", "V1 and V2": "4 O at 1.65 to 1.78 Å [VO₄ tetrahedron, angles 106 to 113°]", "O1": "1 V at 1.70 Å, 1 Cu at 2.02 Å (V–O–Cu 126°) and 1 Mn at 2.28 Å", "O2": "1 V at 1.66 Å, 1 Mn at 2.08 Å and 1 Cu at 2.31 Å", "O3 and O4": "2 V at 1.76 to 1.78 Å (141° apart)", "O5": "1 V at 1.65 Å and 1 Mn at 2.03 Å (V–O–Mn 148°)", "O6": "1 V at 1.66 Å and 1 Cu at 1.97 Å (V–O–Cu 150°)"}, "shortest_distances_of_other_pairs_Å": {"Cu–Mn": 3.29, "Mn–V": 3.31, "Cu–V": 3.31, "V–V": 3.34}, "lowest_mixture_of_other_formulas": [{"formula": "CuV2O6", "space_group": "P-1", "share_of_atoms": 0.5, "formation_energy_eV_per_atom": -1.997, "structure_is_from": "the Materials Project"}, {"formula": "MnV2O6", "space_group": "C2/m", "share_of_atoms": 0.5, "formation_energy_eV_per_atom": -2.333, "structure_is_from": "the Materials Project"}], "energy_above_that_mixture_meV_per_atom": 14}, "structure": {"cell": {"a": 9.857, "b": 8.876, "c": 5.859, "beta": 109.14}, "sites": [["Cu", "2a", 0, 0.0024, 0], ["Mn", "2b", 0, 0.1705, 0.5], ["V", "4c", 0.1993, 0.4996, 0.4862], ["V", "4c", 0.2018, 0.6797, 0.9875], ["O", "4c", 0.1159, 0.1645, 0.9075], ["O", "4c", 0.1223, 0.0047, 0.4105], ["O", "4c", 0.1385, 0.581, 0.1923], ["O", "4c", 0.1376, 0.5987, 0.698], ["O", "4c", 0.1474, 0.3224, 0.4704], ["O", "4c", 0.1449, 0.8562, 0.9776]], "relaxed_in": "r²SCAN+U (U = 1.7 eV on Mn and 1 eV on V)", "before_relaxation": {"source": "a calculated one from the Alexandria database", "space_group": "C2", "cell": {"a": 10.025, "b": 9.042, "c": 5.984, "beta": 108.74}, "sites": [["Cu", "2a", 0, 0, 0], ["Mn", "2b", 0, 0.1702, 0.5], ["V", "4c", 0.199, 0.5007, 0.4867], ["V", "4c", 0.2026, 0.6785, 0.9895], ["O", "4c", 0.1155, 0.1624, 0.9065], ["O", "4c", 0.1225, 0.006, 0.4141], ["O", "4c", 0.1384, 0.5788, 0.1931], ["O", "4c", 0.1392, 0.6012, 0.6983], ["O", "4c", 0.1459, 0.3237, 0.4754], ["O", "4c", 0.1458, 0.8552, 0.9828]]}}, "notes_on_the_results": {"notes": ["Through its 6 O, Cu shares edges with 2 Mn, and corners with 6 V. Through its 6 O, Mn shares edges with 2 Cu, and corners with 6 V. Through its 4 O, V1 shares corners with 1 Cu, 2 Mn and 2 V (V–O–V 141°). Through its 4 O, V2 shares corners with 2 Cu, 1 Mn and 2 V (V–O–V 141°).", "Occupations of the d shells' natural orbitals, out of 1 for each spin, with U = 1.7 eV on Mn and 1 eV on V: Mn, majority 0.99 × 3, 0.96, 0.91 and minority 0.12, 0.08, 0.04, 0.03 × 2; V1, majority 0.39, 0.36, 0.34, 0.32, 0.30 and minority 0.35, 0.34, 0.30, 0.27, 0.26; V2, majority 0.37, 0.34, 0.33, 0.30, 0.28 and minority 0.35 × 2, 0.32, 0.29, 0.27.", "The electrons with a U may settle in several states, and this is the lowest that a search found in this cell.", "The band gap is indirect, from a point near k = (0, 0.39, 0.5) to the zone-boundary point k = (1, 0, 0). Both edges of the gap belong to the majority spin. The least direct gap within one spin lies at the zone-boundary point k = (1, 0, −0.5). Here k is in the reciprocal axes of the conventional cell.", "The crystal has moments on Cu, which has no U, and in our tests on such compounds so narrow a gap in r²SCAN+U was typically a seventh of HSE06's."]}, "run_times": {"relaxation_and_ground_state": ["The learned potential PET-OMat, first guess at the structure, which DFT may not use (18 atoms): 13 s on 4 vCPUs (AMD EPYC).", "r²SCAN+U single point, 4 runs (18 atoms, spin-polarised): from 17 s (30 k-points, light settings) to 31 s (36 k-points) on 4 vCPUs (AMD EPYC), summing to 1.7 min.", "r²SCAN+U single point, 17 runs (spin-polarised): from 12 s (18 atoms, 75 k-points, light settings) to 52 s (36 atoms, 48 k-points, light settings) on 16 vCPUs (AMD EPYC), summing to 8.2 min.", "r²SCAN+U search for the lowest filling of the orbitals, 2 runs (18 atoms, 12 k-points, spin-polarised, light settings): 19 to 36 s each on 4 vCPUs (AMD EPYC).", "r²SCAN+U relaxation, 2 runs (18 atoms, 75 k-points, spin-polarised): 27 s (5 steps) and 35 s (7 steps) on 16 vCPUs (AMD EPYC).", "r²SCAN+U single point with band energies, 3 runs (18 atoms, 168 k-points, spin-polarised): from 23 s (bands at 15 k-points) to 50 s (bands at 169 k-points) on 16 vCPUs (AMD EPYC), summing to 98 s.", "Together these used 3.1 vCPU-hours."]}}